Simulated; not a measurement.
{"material": "amorphous SiO₂/largely crystalline HfO₂ with an oxide layer of 50% W and 50% Zr", "family": "dipole layers between amorphous silica and largely crystalline hafnia", "design": {"dopant": "W", "codopant": "Zr", "share": 50}, "added_cations_1e14_per_cm2": {"W": 3.63, "Zr": 3.63}, "method": "Learned potentials made this structure. NEP89 quenched the two films, and PET-MAD relaxed them, and then, with every mass set to 25 u, melted the middle of the stack at 5000 K, held it at 3200 K for 4.5 ps, cooled it to 1400 K in 9 ps and then to 100 K, and relaxed it. r²SCAN at 500 eV (PAW, Γ point, dipole correction) then relaxed it for up to 12 steps, towards 0.12 eV/Å. Atoms tagged 0 stayed where the potentials put them, and those tagged 2 moved as one body. The undoped stacks' and crystalline oxides' values were calculated beforehand in the DFT code, with the same PAW files. A threshold shift is the vacuum step of a blank, which is the same stack with a layer of HfO₂, less this stack's.", "check_against_measurements": "This method missed its check: for six elements, differences between mean shifts were 0.32 V off, where 0.25 was allowed and predicting no change gives 0.44. That supports a large change's direction, and not its size. The other quantities are unchecked. No measured shift was compared for W. No measured shift was compared for Zr.", "limits": "There is no silicon channel, gate metal or fixed charge, and the layer was put at the interface by hand. The potentials have no explicit long-range electrostatics. PET-MAD's energies favour large dipoles more than r²SCAN's do, so it probably exaggerates differences between layers. The slab's free faces can set its gap. The melt's height is fixed by an assumed volume for each oxide, which the added thickness mostly repeats.", "note": "This is one small glass. Its step scatters from glass to glass by 0.6 to 1.2 V, depending on the layer, so only the mean of many is a prediction. A state's shares are as the DFT code divides it among the atoms, and another division would give other shares.", "zero_of_the_shifts": "The blank only adds HfO₂ to HfO₂, which should shift nothing, yet its vacuum step lies 0.26 ± 0.05 V from that of the stack with no layer, for an unknown cause. So the zero of these shifts is unsure by about that much, and those from the blank were mostly more negative than the measured ones. This layer's mean shift is negative from the blank and positive from the stack with no layer, so the calculation doesn't show which way it moves a threshold.", "threshold_shift_of_all_cells_V": {"mean": -0.053, "standard_error": 0.065, "cells": 128, "mean_from_the_stack_with_no_layer": 0.211}, "r2SCAN": {"vacuum_step_hafnia_less_silica_eV": -1.767, "slab_gap_eV": 3.08, "highest_filled_state_shares": {"Si": 0.0, "O": 0.95, "Hf": 0.04, "Zr": 0.0, "W": 0.0}, "lowest_empty_state_shares": {"Si": 0.0, "O": 0.36, "Hf": 0.05, "Zr": 0.04, "W": 0.55}, "threshold_shift_V": -0.085, "largest_force_left_eV_per_angstrom": 0.091, "dopants": {"W": {"effective_coordination_number": 4.45, "oxygen_bond_angstrom": 1.836, "share_of_its_oxygens_on_Si": 0.0, "share_of_its_oxygens_on_Hf": 0.6}, "Zr": {"effective_coordination_number": 5.49, "oxygen_bond_angstrom": 2.094, "share_of_its_oxygens_on_Si": 0.1, "share_of_its_oxygens_on_Hf": 0.6}}, "Si_O_Si_bridges": 48, "oxygens_on_one_Si": 1, "O_O_bonds": 0}, "structure_from_the_learned_potentials": {"cell_angstrom": [10.5, 10.5, 30.0], "elements": "Si Si Si O O O O O Si O O O O O O O O O Si O Si O O O Si O O O O O Si O Si O O Si Si O Si Si Si O O O Si O O O Si O O Si O Si Si O O O O O O O O Si O O O Si Si O Si Si Hf O O Hf Hf O Hf O O O O O O Hf O Hf O Hf Hf O O Hf Hf O O O O Hf O O Hf O O O O Hf Hf Hf O Hf O O O O O Hf O O O O O Hf O Hf Hf O Hf O O O Hf O Hf O O O O O Hf O O O O Zr O Zr O O O O O O O W W O W O O W Zr O O O O O O Zr O O", "tags": "1010001100100101101101001010101101011000111101100110110100011001010110001221222122211212222212121222111211211122111121211121212211112222212111211111111111111111111111111111", "positions_angstrom": [[4.89, 8.117, 11.337], [5.356, 6.507, 5.887], [5.488, 1.657, 9.234], [4.18, 5.397, 5.726], [1.628, 4.806, 5.655], [1.114, 8.47, 7.821], [4.539, 2.436, 10.288], [4.686, 3.862, 12.441], [8.049, 5.33, 6.099], [6.78, 2.412, 8.552], [10.488, 1.562, 12.482], [6.089, 2.103, 6.035], [2.906, 4.525, 7.95], [2.776, 2.085, 12.43], [0.042, 10.028, 6.023], [8.594, 3.128, 11.559], [4.796, 6.724, 12.144], [6.75, 5.894, 5.294], [2.911, 5.595, 9.2], [5.878, 9.197, 12.061], [1.043, 8.726, 6.229], [5.478, 7.944, 9.827], [2.514, 9.02, 5.67], [9.442, 9.755, 8.355], [0.308, 1.788, 9.508], [4.476, 9.098, 7.573], [3.368, 8.672, 11.14], [7.927, 3.803, 6.608], [1.714, 10.118, 12.484], [8.487, 1.21, 6.804], [9.519, 4.158, 10.717], [1.574, 1.252, 10.357], [0.017, 8.71, 8.979], [10.193, 5.222, 11.764], [3.513, 2.834, 6.014], [1.512, 1.149, 11.995], [9.054, 1.554, 11.661], [0.571, 7.324, 5.569], [4.574, 1.642, 6.387], [4.758, 7.742, 8.407], [4.313, 2.398, 11.899], [9.454, 1.126, 10.146], [6.12, 0.424, 10.094], [5.305, 1.25, 12.475], [0.358, 5.767, 6.008], [0.18, 3.364, 9.881], [0.84, 9.18, 10.261], [5.62, 6.753, 7.47], [9.351, 6.058, 8.534], [1.46, 5.888, 9.922], [8.744, 4.996, 9.589], [4.083, 9.208, 5.993], [3.831, 5.184, 10.455], [1.1, 5.965, 11.489], [9.804, 0.37, 7.227], [9.668, 7.396, 9.369], [4.896, 7.964, 5.268], [0.142, 5.61, 7.628], [4.504, 1.344, 7.991], [7.845, 0.6, 12.156], [3.753, 5.46, 13.99], [0.369, 1.413, 7.931], [4.37, 0.25, 5.569], [3.951, 5.304, 12.175], [9.456, 5.36, 5.272], [1.2, 7.455, 12.12], [3.315, 7.041, 8.574], [1.81, 8.842, 11.508], [6.307, 0.222, 11.707], [8.207, 6.273, 7.42], [3.06, 4.377, 6.327], [7.349, 2.369, 7.016], [2.993, 7.684, 18.916], [9.879, 5.226, 24.676], [6.382, 8.033, 24.731], [10.277, 2.655, 16.374], [1.132, 9.184, 24.3], [9.881, 10.476, 24.677], [8.13, 3.934, 24.305], [4.006, 5.604, 18.703], [1.131, 7.714, 22.91], [1.129, 5.19, 22.718], [2.879, 5.227, 24.671], [5.126, 0.433, 19.022], [10.039, 1.243, 21.12], [2.881, 1.351, 23.201], [8.014, 9.116, 15.794], [8.133, 9.183, 24.304], [6.378, 2.784, 24.732], [6.38, 1.347, 23.207], [1.13, 3.934, 24.299], [8.128, 2.463, 22.918], [5.242, 3.556, 20.544], [2.881, 6.601, 23.201], [8.54, 4.375, 19.78], [4.639, 10.44, 22.719], [2.74, 9.416, 17.933], [2.882, 8.037, 24.727], [4.636, 5.191, 22.72], [4.631, 3.934, 24.302], [2.385, 3.93, 19.999], [2.996, 6.351, 21.022], [9.633, 9.87, 17.837], [8.131, 7.714, 22.915], [0.053, 8.268, 17.116], [3.164, 7.32, 16.844], [8.13, 5.187, 22.721], [1.055, 5.727, 20.496], [8.18, 0.458, 20.589], [5.987, 2.309, 19.241], [4.633, 7.715, 22.913], [9.878, 1.348, 23.204], [6.04, 4.836, 15.982], [9.164, 3.813, 17.805], [4.952, 8.293, 19.251], [6.87, 9.19, 20.579], [8.13, 10.438, 22.722], [1.046, 2.248, 19.96], [6.38, 5.224, 24.678], [7.996, 8.269, 18.23], [1.084, 2.915, 14.925], [5.036, 10.042, 16.485], [1.129, 10.44, 22.717], [1.139, 9.769, 20.653], [9.884, 8.036, 24.728], [4.91, 9.876, 20.697], [4.634, 9.184, 24.302], [1.128, 2.463, 22.91], [10.354, 6.376, 17.255], [1.146, 7.808, 19.842], [6.595, 2.315, 17.143], [9.131, 6.133, 18.916], [6.382, 6.598, 23.205], [4.631, 2.465, 22.912], [9.88, 6.599, 23.203], [6.381, 10.474, 24.68], [2.882, 10.477, 24.67], [9.86, 0.809, 16.55], [2.879, 2.787, 24.725], [6.247, 1.1, 21.111], [4.846, 5.402, 20.579], [2.396, 1.178, 20.933], [9.881, 2.786, 24.729], [6.594, 6.35, 20.912], [0.582, 5.636, 15.525], [8.253, 7.635, 20.184], [8.516, 6.077, 16.271], [1.87, 4.625, 14.539], [3.044, 9.134, 20.69], [2.341, 10.372, 15.381], [1.341, 2.944, 17.892], [9.771, 6.51, 21.18], [9.502, 9.282, 20.286], [7.836, 0.254, 18.564], [10.401, 3.943, 20.371], [7.399, 7.47, 15.887], [2.889, 4.117, 18.12], [3.024, 4.649, 16.334], [7.334, 3.871, 16.764], [7.944, 2.47, 19.93], [5.906, 7.493, 16.932], [3.399, 9.288, 16.164], [4.516, 6.402, 15.555], [6.832, 4.432, 18.577], [6.523, 7.027, 14.44], [0.596, 0.372, 18.996], [4.169, 2.927, 18.193], [1.443, 5.716, 18.423], [4.005, 8.191, 14.756], [6.234, 9.425, 18.03], [8.53, 3.324, 15.483], [2.187, 5.089, 12.356]]}, "structure_after_r2SCAN": {"cell_angstrom": [10.5, 10.5, 30.0], "elements": "Si Si Si O O O O O Si O O O O O O O O O Si O Si O O O Si O O O O O Si O Si O O Si Si O Si Si Si O O O Si O O O Si O O Si O Si Si O O O O O O O O Si O O O Si Si O Si Si Hf O O Hf Hf O Hf O O O O O O Hf O Hf O Hf Hf O O Hf Hf O O O O Hf O O Hf O O O O Hf Hf Hf O Hf O O O O O Hf O O O O O Hf O Hf Hf O Hf O O O Hf O Hf O O O O O Hf O O O O Zr O Zr O O O O O O O W W O W O O W Zr O O O O O O Zr O O", "tags": "1010001100100101101101001010101101011000111101100110110100011001010110001221222122211212222212121222111211211122111121211121212211112222212111211111111111111111111111111111", "positions_angstrom": [[4.977, 8.162, 11.302], [5.356, 6.507, 5.887], [5.496, 1.663, 9.226], [4.18, 5.397, 5.726], [1.628, 4.806, 5.655], [1.114, 8.47, 7.821], [4.568, 2.462, 10.281], [4.733, 3.872, 12.457], [8.049, 5.33, 6.099], [6.78, 2.412, 8.552], [10.558, 1.555, 12.488], [6.089, 2.103, 6.035], [2.906, 4.525, 7.95], [2.827, 2.092, 12.385], [0.042, 10.028, 6.023], [8.674, 3.14, 11.579], [5.036, 6.743, 12.051], [6.75, 5.894, 5.294], [2.959, 5.584, 9.208], [5.929, 9.247, 12.042], [1.043, 8.726, 6.229], [5.522, 8.013, 9.784], [2.514, 9.02, 5.67], [9.442, 9.755, 8.355], [0.343, 1.784, 9.505], [4.476, 9.098, 7.573], [3.411, 8.609, 11.164], [7.927, 3.803, 6.608], [1.782, 10.116, 12.466], [8.487, 1.21, 6.804], [9.614, 4.168, 10.745], [1.613, 1.232, 10.336], [0.017, 8.71, 8.979], [10.35, 5.153, 11.825], [3.513, 2.834, 6.014], [1.572, 1.143, 11.974], [9.117, 1.567, 11.676], [0.571, 7.324, 5.569], [4.574, 1.642, 6.387], [4.758, 7.742, 8.407], [4.357, 2.414, 11.888], [9.499, 1.126, 10.162], [6.148, 0.452, 10.096], [5.369, 1.294, 12.479], [0.358, 5.767, 6.008], [0.238, 3.36, 9.876], [0.87, 9.161, 10.256], [5.62, 6.753, 7.47], [9.351, 6.058, 8.534], [1.541, 5.858, 9.993], [8.812, 5.012, 9.64], [4.083, 9.208, 5.993], [3.938, 5.205, 10.436], [1.219, 5.96, 11.567], [9.804, 0.37, 7.227], [9.673, 7.397, 9.363], [4.896, 7.964, 5.268], [0.142, 5.61, 7.628], [4.504, 1.344, 7.991], [7.898, 0.623, 12.165], [4.172, 5.638, 13.99], [0.369, 1.413, 7.931], [4.37, 0.25, 5.569], [4.148, 5.367, 12.132], [9.456, 5.36, 5.272], [1.219, 7.471, 12.145], [3.315, 7.041, 8.574], [1.847, 8.832, 11.498], [6.363, 0.266, 11.704], [8.207, 6.273, 7.42], [3.06, 4.377, 6.327], [7.349, 2.369, 7.016], [3.617, 8.006, 18.894], [10.501, 5.556, 24.741], [7.004, 8.363, 24.796], [10.931, 2.897, 16.426], [1.755, 9.514, 24.366], [10.503, 10.806, 24.742], [8.752, 4.263, 24.37], [4.619, 5.907, 18.758], [1.753, 8.044, 22.975], [1.751, 5.52, 22.783], [3.502, 5.556, 24.737], [5.786, 0.733, 19.026], [10.663, 1.54, 21.175], [3.503, 1.68, 23.267], [8.401, 9.444, 16.088], [8.755, 9.513, 24.37], [7.0, 3.113, 24.797], [7.002, 1.677, 23.272], [1.752, 4.264, 24.365], [8.75, 2.792, 22.984], [5.939, 3.907, 20.574], [3.504, 6.93, 23.267], [9.216, 4.575, 19.705], [5.261, 10.769, 22.784], [3.321, 9.663, 17.837], [3.504, 8.366, 24.792], [5.258, 5.52, 22.785], [5.253, 4.264, 24.367], [3.037, 4.222, 20.076], [3.586, 6.67, 21.085], [10.283, 10.084, 17.946], [8.754, 8.043, 22.981], [0.508, 8.429, 17.079], [3.75, 7.544, 16.809], [8.752, 5.517, 22.787], [1.65, 6.067, 20.541], [8.796, 0.735, 20.65], [6.605, 2.616, 19.269], [5.255, 8.044, 22.979], [10.501, 1.678, 23.27], [6.636, 5.036, 15.898], [9.84, 4.113, 17.821], [5.57, 8.638, 19.234], [7.478, 9.498, 20.721], [8.752, 10.768, 22.787], [1.695, 2.531, 20.047], [7.002, 5.554, 24.744], [8.516, 8.452, 18.398], [1.786, 2.922, 14.998], [5.645, 10.282, 16.45], [1.751, 10.769, 22.783], [1.752, 10.042, 20.74], [10.506, 8.365, 24.793], [5.54, 10.195, 20.725], [5.256, 9.514, 24.368], [1.751, 2.793, 22.976], [10.902, 6.535, 17.342], [1.769, 8.132, 19.827], [7.26, 2.595, 17.19], [9.823, 6.407, 19.059], [7.004, 6.927, 23.271], [5.253, 2.794, 22.978], [10.502, 6.929, 23.269], [7.003, 10.804, 24.746], [3.504, 10.806, 24.736], [10.518, 1.056, 16.696], [3.501, 3.116, 24.791], [6.86, 1.428, 21.151], [5.437, 5.724, 20.663], [3.052, 1.5, 21.026], [10.503, 3.115, 24.794], [7.145, 6.716, 21.018], [1.034, 5.468, 15.727], [8.829, 7.912, 20.312], [9.027, 6.285, 16.397], [2.417, 4.689, 14.637], [3.668, 9.451, 20.678], [2.992, 10.504, 15.231], [1.973, 3.216, 17.977], [10.443, 6.916, 21.274], [10.112, 9.574, 20.332], [8.504, 0.475, 18.62], [11.04, 4.235, 20.444], [7.954, 7.718, 15.957], [3.51, 4.416, 18.206], [3.629, 4.896, 16.391], [7.957, 4.164, 16.743], [8.577, 2.709, 19.915], [6.462, 7.655, 16.946], [4.043, 9.484, 16.097], [5.054, 6.555, 15.524], [7.488, 4.746, 18.54], [7.22, 7.336, 14.431], [1.274, 0.62, 19.08], [4.803, 3.23, 18.234], [2.066, 5.995, 18.475], [4.671, 8.342, 14.727], [6.885, 9.732, 18.0], [9.172, 3.548, 15.518], [2.408, 5.232, 12.46]]}, "run_times": ["melt and quench of 2 cells with the learned potential PET-MAD, 64 runs (172 atoms): 2,809 to 6,011 s each on 4 vCPUs (AMD EPYC, Intel Xeon).", "r²SCAN relaxation, 128 runs (172 atoms): 131 to 934 s each on 16 vCPUs (AMD EPYC, Intel Xeon).", "HSE06 single point, 4 runs (172 atoms): 763 to 1,164 s each on 16 vCPUs (Intel Xeon)."]}